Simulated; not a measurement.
{"formula": "PrCu2Si2", "space_group": "I4/mmm", "property": "relaxed structure and formation energy", "method": {"name": "r²SCAN", "program": "our DFT code", "known_error": "On compounds of trivalent lanthanides with 4f in the core in our tests, it missed measured volumes by 1.5% and five formation enthalpies by 0.1 eV per atom on average. Its competing phases and elements may have used one too. Put on one zero, their energies agreed within 0.13 meV per atom in nine of ten, but about one magnetic run in fifty ended in another state."}, "notes": ["A learned potential took the relaxation's first steps, and DFT finished it. No distortion of lower symmetry was looked for, except any that an order of spins or orbitals brings, so the crystal may be unstable against one.", "The hull is built from a list of measured and predicted phases of these elements, in the same method. Most of those were relaxed by a learned potential and then loosely by DFT, which in a few left the potential's cell as it was.", "The states at the Fermi level are averaged over about 0.1 eV.", "The formation energy is relative to double hcp Pr, fcc Cu and diamond Si.", "Pr is calculated as trivalent, with its 4f electrons held in the core, so their moment and levels are left out. Its PAW file is pslibrary's, regenerated with an added f projector that was set by agreement with VASP.", "Holding 4f in the core leaves false steps in formation energy from one lanthanide to the next. The energy above the hull mostly cancels these steps. A frozen 4f shell overstates the lanthanides' contraction. In our r²SCAN tests against measured cells, insulators' volumes were typically 2% too large with Pr or Nd and 1 to 2% too small with Dy to Tm, against 0.5% too large with Y, La or Lu."], "caution": "Some of these results are doubtful; see the notes after them.", "values": {"formation_energy_eV_per_atom": -0.615, "energy_above_hull_meV_per_atom": 0, "band_gap_eV": 0.0, "states_at_fermi_level_per_eV_per_atom": 0.24, "unenhanced_sommerfeld_coefficient_mJ_per_K2_per_mol_of_atoms": 0.57, "density_g_per_cm3": 6.49, "volume_Å3_per_atom": 16.6, "magnetic_order_without_4f_moments": "none", "dimensions_of_bonding": 3, "is_polar": false, "nearest_neighbours_Å": {"Cu–Si": 2.41, "Pr–Si": 3.14}, "neighbours": {"Pr": "8 Si at 3.14 Å and 8 Cu at 3.21 Å [2 more Si at 3.74 Å]", "Cu": "4 Si at 2.41 Å, 4 Cu at 2.89 Å and 4 Pr at 3.21 Å", "Si": "4 Cu at 2.41 Å, 1 Si at 2.42 Å and 4 Pr at 3.14 Å [1 more Pr at 3.74 Å]"}, "lowest_mixture_of_other_formulas": [{"formula": "Pr2CuSi3", "space_group": "Fmmm", "share_of_atoms": 0.494, "formation_energy_eV_per_atom": -0.803, "structure_is_from": "Alexandria"}, {"formula": "PrCu9Si4", "space_group": "I4/mcm", "share_of_atoms": 0.494, "formation_energy_eV_per_atom": -0.297, "structure_is_by_analogy": true}, {"formula": "Si", "share_of_atoms": 0.012}], "energy_above_that_mixture_meV_per_atom": -71}, "measured": ["The measured magnetic order of its Pr atoms is antiferromagnetic, collinear, in the sequence + − + −, by neutron diffraction (quoted by Leciejewicz et al., Journal of Magnetism and Magnetic Materials, 1986). The calculation holds the 4f electrons of Pr in the core, and so leaves out their moments.", "A real order can be non-collinear, or repeat over a longer distance than any of the few arrangements that are calculated.", "Measured: Sommerfeld coefficient 45 mJ/(K²·mol of atoms).", "Measured: band gap 0 eV (a metal, no gap)."], "structure": {"cell": {"a": 4.094, "c": 9.901}, "sites": [["Pr", "2a", 0, 0, 0], ["Cu", "4d", 0, 0.5, 0.25], ["Si", "4e", 0, 0, 0.3777]], "relaxed_in": "r²SCAN", "before_relaxation": {"source": "a calculated one from the Materials Project", "space_group": "I4/mmm", "cell": {"a": 4.095, "c": 9.872}, "sites": [["Pr", "2a", 0, 0, 0], ["Cu", "4d", 0, 0.5, 0.25], ["Si", "4e", 0, 0, 0.3775]]}}, "notes_on_the_results": {"notes": ["Learned potentials relaxed some other structures of this formula and put them higher, and DFT didn't calculate them, so one may still be lower. The nearest is in space group P4/nmm, and is estimated to lie about 55 meV per atom higher.", "The relaxed crystal is itself among the listed phases, one from the Materials Project, and the Materials Project or the COD lists a sample in its space group.", "No lower state came from starting with parallel spins."]}, "run_times": {"relaxation_and_ground_state": ["The learned potential PET-OMat, first guess at the structure, which DFT may not use (5 atoms): 8 s on 4 vCPUs (Intel Xeon).", "Our DFT code, r²SCAN single point, 5 runs (5 atoms): from 5 s (400 k-points, light settings) to 9 s (1,125 k-points) on 4 vCPUs (AMD EPYC), summing to 33 s.", "Our DFT code, r²SCAN relaxation (5 atoms, 512 k-points, 6 steps): 9 s on 4 vCPUs (AMD EPYC).", "Our DFT code, r²SCAN single point with band energies (5 atoms, 512 k-points, bands at 284 k-points): 14 s on 4 vCPUs (AMD EPYC).", "Together these used 4.3 vCPU-minutes."]}}